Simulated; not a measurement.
{"formula": "C14H8Cu2N6O", "space_group": "C2/c", "property": "point defect", "of": {"defect": "Cl on O's site"}, "method": {"name": "HSE06 supercell at one k-point, with the atoms held where r²SCAN+rVV10 left them after a search in PBEsol, and corrected for its size", "program": "VASP 6.6.1, with our DFT code for the band gap and the permittivities, and pydefect 0.10.1 for the correction"}, "notes": ["Charges from +1 to −1 were calculated, in a supercell of 124 atoms whose images lie 9.6 Å apart. There, at one mean-value k-point, away from Γ, VASP relaxed nine defect structures with PBEsol, and then, with r²SCAN+rVV10, the best at each charge that the defect held. A relaxation stops, often at its first step in the second functional, once it is predicted to gain under 4 meV more in the first or 8 meV in the second, and that gain is counted. One that runs out of steps may have up to 50 meV left. The size correction (after Kumagai and Oba) uses a static permittivity of 3.7 to 4.9 by axis.", "VASP then ran HSE06 on one of the defect's structures and on the perfect cell, with the atoms held. Those are the states that were stable in r²SCAN or might become so, and the hybrid hasn't tested any other charge. The valence-band top is the perfect cell's highest level, moved by r²SCAN's step from its k-point to the true top, and the gap of 1.8 eV is HSE06's by our DFT code.", "The remaining notes are on the crystal's structure and ground state.", "r²SCAN+rVV10 puts Cu's and Ag's filled d levels too high, so such a compound's gap is typically 0.6 to 1.1 eV too narrow, and can close."], "caution": "Some of these results are doubtful; see the notes after them.", "values": {"host_band_gap_eV": 1.84, "stable_charges": [0], "further_charges_may_be_stable": true, "transition_levels": []}, "structure": {"cell": {"a": 9.617, "b": 15.542, "c": 9.269, "beta": 108.59}, "sites": [["Cu", "8f", 0.2116, 0.0508, 0.1653], ["C", "8f", 0.0065, 0.2029, 0.4224], ["C", "8f", 0.0482, 0.289, 0.4387], ["C", "8f", 0.0583, 0.3527, 0.1047], ["C", "8f", 0.1155, 0.2908, 0.7831], ["C", "8f", 0.2055, 0.004, 0.4858], ["C", "8f", 0.2043, 0.3282, 0.1619], ["C", "8f", 0.2361, 0.2408, 0.1701], ["O", "4e", 0, 0.7636, 0.25], ["N", "8f", 0.0754, 0.3713, 0.7713], ["N", "8f", 0.1337, 0.1781, 0.1306], ["N", "8f", 0.2067, 0.026, 0.3654], ["H", "8f", 0.0287, 0.4203, 0.0939], ["H", "8f", 0.0862, 0.1511, 0.4526], ["H", "8f", 0.163, 0.3066, 0.4843], ["H", "8f", 0.209, 0.1244, 0.8036]], "relaxed_in": "r²SCAN+rVV10", "starting_structure": "a measured one from the Crystallography Open Database"}, "ground_state": {"method": "r²SCAN+rVV10", "program": "our DFT code", "energy_above_hull_meV_per_atom": 292, "magnetic_order": "none"}, "notes_on_the_results": {"notes": ["The defect is neutral at every Fermi level, with no level found in the gap. No positive state was found to be stable in the gap. No negative state was found to be stable in the gap.", "Counting from the valence-band top, the study from r²SCAN+rVV10's energies, in the same gap, has no level in the gap.", "At a charge of 0, with one unpaired electron and 48% of the atoms' spin on two C and two N, it has 2 C at 1.85 Å, where O had 2 C at 1.35 Å, and lies 0.7 Å off the site.", "In our runs such a defect very seldom keeps an odd electron at every Fermi level, so another stable charge and its level may well have been missed. Only the nearest neighbours are listed, so longer bonds may be left out.", "The study in r²SCAN has this doubt. The charge +1 would be stable if its energy weren't taken to move with the valence-band top from r²SCAN to HSE06. In our runs HSE06 gave about two thirds of such defects a positive charge, so any level near that band may be wrong, and +1 may be stable.", "The remaining notes are on the crystal's structure and ground state.", "Its volume ends 5% smaller than in the measured structure from which it began. The calculation leaves out thermal and zero-point expansion."], "on_the_method": {"known_error": "Twenty donors' levels were 0.13 eV from measured ones on average, but the eight deeper than 0.1 eV were 0.3 off and the worst 1.2."}}, "run_times": {"this_property": ["Our DFT code, r²SCAN single point, 2 runs (62 atoms): 11 s (18 k-points) and 20 s (4×4×4 k-mesh) on 16 vCPUs (AMD EPYC).", "Our DFT code, r²SCAN single point with band energies, 4 runs (62 atoms): from 13 s (30 k-points, bands at 4 k-points) to 33 s (32 k-points, bands at 78 k-points) on 16 vCPUs (AMD EPYC), summing to 87 s.", "Our DFT code, HSE06 single point with band energies (62 atoms, 3×3×3 k-mesh, bands at 4 k-points): 6.1 min on 32 vCPUs (Intel Xeon).", "Our DFT code, r²SCAN DFPT Γ-point phonons, permittivity and Born charges with their ground state (62 atoms, 32 k-points, further k-points of its own for the field's response): 7.9 min on 16 vCPUs (Intel Xeon).", "pydefect, finite-size charge corrections, 9 runs: 2 to 4 s each on 4 vCPUs (AMD EPYC), summing to 27 s.", "Its runs, timed or not, include those on the perfect crystal, and the semilocal search for the defect's structures."]}}